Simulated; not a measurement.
{"formula": "In3ZrS6", "space_group": "P2_1/m", "property": "orbital make-up of the electronic states", "method": {"name": "r²SCAN, with Löwdin's projections of the states", "program": "our DFT code", "known_error": "In our tests on 61 crystals, our DFT code and VASP agreed within 0.05 eV on a centre and 1 point on a share nine times in ten, but another choice of orbitals often changes a share by 10 to 60% of itself, and typically moves a centre by 0.1 eV, or by 0.3 for an early metal's d and 0.7 for a metal's p."}, "notes": ["Our DFT code projects the states on free atoms' orbitals, made orthogonal by Löwdin's method, and our own script averages over energy, so counts and shares are approximate.", "A shell's centre is the mean energy of the middle 80% of its filled states, over all its element's atoms, and its marks are the means around their 10% and 90% points. Its count includes its share of the bonds, so a formally empty shell has one too.", "Energies are from the Fermi level, and states are counted down to −17 eV. A shell may have gaps between its marks, so its centre is a mean and needn't be a level. Weight in a distant band can pull a mark far out, and the centre too.", "Densities of states are of both spins, and are converged to about 5%, except beside narrow peaks and in dips. Those at the Fermi level are averaged over about 0.1 eV, so beside a steep edge they take in its tail.", "The rest of the states lies in shells that aren't named, such as most elements' outer s, or in no orbital, as between the atoms. Most metals' empty p shells aren't projected on, so their neighbours' counts and shares take in part of that weight.", "These states are calculated without spin–orbit coupling, which would split In 5p."], "caution": "The crystal's structure or ground state is in some doubt; see the notes after the results.", "values": {"filled_shells": {"In 5s": {"electrons_per_atom": 1.0, "centre_eV": -5.95, "lower_mark_eV": -12.7, "upper_mark_eV": -2.2}, "In 5p": {"electrons_per_atom": 1.5, "centre_eV": null, "lower_mark_eV": null, "upper_mark_eV": -1.2}, "Zr 4d": {"electrons_per_atom": 2.6, "centre_eV": null, "lower_mark_eV": null, "upper_mark_eV": -0.9}, "S 3p": {"electrons_per_atom": 4.6, "centre_eV": -2.41, "lower_mark_eV": -5.0, "upper_mark_eV": -0.7}}, "states_at_the_fermi_level_per_eV_per_atom": null, "mean_states_per_eV_per_atom_in_ranges_from_the_fermi_level": {"−1.5 to 0 eV": 0.68, "−0.3 to 0 eV": 0.3, "0 to 0.3 eV": 0.04, "0 to 1.5 eV": 0.03}, "shares_at_the_fermi_level_percent": {"S 3p": 73, "In 5p": 10, "In 5s": 9, "Zr 4d": 3, "the rest": 4}, "states_at_the_fermi_level_per_eV_per_atom_of_its_element": null}, "structure": {"cell": {"a": 11.398, "b": 3.765, "c": 12.12, "beta": 114.79}, "sites": [["In", "2e", 0.0776, 0.25, 0.4437], ["In", "2e", 0.6089, 0.25, 0.2946], ["In", "2e", 0.7892, 0.25, 0.7902], ["Zr", "2e", 0.3151, 0.25, 0.9794], ["S", "2e", 0.3225, 0.25, 0.552], ["S", "2e", 0.3612, 0.25, 0.2426], ["S", "2e", 0.5064, 0.25, 0.8997], ["S", "2e", 0.7572, 0.25, 0.1939], ["S", "2e", 0.8493, 0.25, 0.0093], ["S", "2e", 0.9486, 0.25, 0.7057]], "relaxed_in": "r²SCAN", "starting_structure": "a calculated one from the Alexandria database"}, "ground_state": {"method": "r²SCAN", "program": "our DFT code", "energy_above_hull_meV_per_atom": 105, "magnetic_order": "none"}, "notes_on_the_results": {"notes": ["Part of In 5p lies far down, among the s bands, which pull its lower mark down to −12.8 eV, and can pull its centre too, which comes out at −5.56 eV, so neither is given as a value.", "Part of Zr 4d lies far down, among the s bands, which pull its lower mark down to −9.5 eV, and can pull its centre too, which comes out at −2.81 eV, so neither is given as a value.", "No value is given for the states at the Fermi level, since the k-mesh may be too coarse for them.", "Within 1.5 eV of the Fermi level the density of states, per eV and atom and averaged over about 0.1 eV, is highest (1.02) at −1.20 eV. Within 1.5 eV of the Fermi level it is lowest (0.024) at +1.25 eV.", "The remaining notes are on the crystal's structure and ground state.", "The ground state's bands, in r²SCAN, touch or overlap only slightly, and that functional can close a real gap."]}, "run_times": {"this_property": ["Our DFT code, r²SCAN single point with density of states (20 atoms, 160 k-points, 714-point k-mesh for the density of states): 97 s on 16 vCPUs (AMD EPYC)."]}}